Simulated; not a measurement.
{"formula": "Y2Ir5AlB2", "space_group": "P4/mbm", "property": "relaxed structure and formation energy", "method": {"name": "r²SCAN", "program": "our DFT code", "known_error": "On alloys and other crystals with few anions or none in our tests, it missed measured formation enthalpies by 0.05 eV per atom and volumes by 1.5% on average. Its competing phases and elements may have used any of our builds. Put on one zero, their energies agreed within 0.13 meV per atom in nine of ten, but about one magnetic run in fifty ended in another state."}, "notes": ["A learned potential took the relaxation's first steps, and DFT finished it. No distortion of lower symmetry was looked for, except any that an order of spins or orbitals brings, so the crystal may be unstable against one.", "The values with spin–orbit coupling rest on a further run, with no atom moved. All the others leave it out. In our tests on six compounds, our DFT code and VASP differed by 0.01 eV per atom on average in the coupling's effect on the formation energy.", "The hull is built from a list of measured and predicted phases of these elements, in the same method. Most of those were relaxed by a learned potential and then loosely by DFT, which in a few left the potential's cell as it was.", "In our tests the cohesive energies of 22 transition metals missed by 0.4 eV per atom on average, and a compound carries its elements' errors in proportion.", "The states at the Fermi level are averaged over about 0.1 eV.", "A label such as Ir1 counts that element's sites, in the structure's order.", "The formation energy is relative to hcp Y (ferromagnetic in r²SCAN, unlike the real metal; the moments lower that metal by about 40 meV per Y atom), fcc Ir, fcc Al and α-rhombohedral B.", "Our list of phases has no other structure of this formula, so none was compared."], "structure": {"cell": {"a": 9.594, "c": 3.1}, "sites": [["Y", "4g", 0.1775, 0.6775, 0], ["Ir", "2c", 0, 0.5, 0.5], ["Ir", "8j", 0.0679, 0.2192, 0.5], ["Al", "2a", 0, 0, 0], ["B", "4g", 0.3782, 0.8782, 0]], "relaxed_in": "r²SCAN", "before_relaxation": {"source": "a calculated one from the Alexandria database", "space_group": "P4/mbm", "cell": {"a": 9.644, "c": 3.134}, "sites": [["Y", "4g", 0.1775, 0.6775, 0], ["Ir", "2c", 0, 0.5, 0.5], ["Ir", "8j", 0.0678, 0.2191, 0.5], ["Al", "2a", 0, 0, 0], ["B", "4g", 0.3783, 0.8783, 0]]}}, "values": {"formation_energy_eV_per_atom": -0.877, "energy_above_hull_meV_per_atom": 12, "cohesive_energy_eV_per_atom": 6.86, "band_gap_eV": 0.0, "states_at_fermi_level_per_eV_per_atom": 0.18, "unenhanced_sommerfeld_coefficient_mJ_per_K2_per_mol_of_atoms": 0.43, "density_g_per_cm3": 13.82, "volume_Å3_per_atom": 14.27, "magnetic_order": "none", "formation_energy_with_spin_orbit_eV_per_atom": -0.854, "band_gap_with_spin_orbit_eV": 0.0, "states_at_fermi_level_with_spin_orbit_per_eV_per_atom": 0.17, "dimensions_of_bonding": 3, "is_polar": false, "nearest_neighbours_Å": {"Ir–B": 2.23, "Ir–Al": 2.69, "Y–B": 2.72}, "neighbours": {"Y": "3 B (1 at 2.72 and 2 at 2.92 Å), 10 Ir (2 at 2.86, 4 at 2.92 and 4 at 2.99 Å) and 2 Y at 3.10 Å", "Ir1": "4 B at 2.27 Å, 6 Ir (4 at 2.77 and 2 at 3.10 Å) and 4 Y at 2.86 Å", "Ir2": "2 B at 2.23 Å (88° apart), 2 Al at 2.69 Å, 6 Ir at 2.77 to 3.11 Å and 4 Y (2 at 2.92 and 2 at 2.99 Å)", "Al": "8 Ir at 2.69 Å and 2 Al at 3.10 Å", "B": "6 Ir (4 at 2.23 and 2 at 2.27 Å) and 3 Y (1 at 2.72 and 2 at 2.92 Å)"}, "shortest_distances_of_other_pairs_Å": {"Y–Al": 3.53}, "lowest_mixture_of_other_formulas": [{"formula": "YIr2B2", "space_group": "Fddd", "share_of_atoms": 0.5, "formation_energy_eV_per_atom": -0.841, "structure_is_from": "the Materials Project"}, {"formula": "YIr2", "space_group": "Fd-3m", "share_of_atoms": 0.3, "formation_energy_eV_per_atom": -0.872, "structure_is_from": "the Materials Project"}, {"formula": "IrAl", "space_group": "Pm-3m", "share_of_atoms": 0.2, "formation_energy_eV_per_atom": -1.037, "structure_is_from": "the Materials Project"}], "energy_above_that_mixture_meV_per_atom": 12}, "notes_on_the_results": {"notes": ["No lower state came from starting with parallel or opposed spins.", "It has no gap, as the valence and conduction bands overlap, by at least 0.55 eV.", "With spin–orbit coupling it has no gap, as the valence and conduction bands overlap by at least 0.31 eV. Without it there is none, as they overlap by at least 0.55 eV. The two overlaps come from different k-points, so a change in them needn't all be the coupling's."]}, "run_times": {"relaxation_and_ground_state": ["The learned potential PET-MAD, first guess at the structure, which DFT may not use (20 atoms): 14 s on 4 vCPUs (AMD EPYC).", "Our DFT code, r²SCAN single point, 6 runs (20 atoms): from 12 s (112 k-points, light settings) to 22 s (108 k-points, spin-polarised, light settings) on 4 vCPUs, summing to 1.7 min.", "Our DFT code, r²SCAN single point, 5 runs: from 15 s (20 atoms, 324 k-points) to 32 s (40 atoms, 56 k-points, spin-polarised, light settings) on 16 vCPUs (Intel Xeon), summing to 1.9 min.", "Our DFT code, r²SCAN relaxation (20 atoms, 126 k-points, 5 steps): 11 s on 16 vCPUs (Intel Xeon).", "Our DFT code, r²SCAN single point with band energies, 3 runs (20 atoms, 144 k-points): from 11 s (bands at 21 k-points) to 27 s (bands at 290 k-points) on 16 vCPUs (Intel Xeon), summing to 64 s.", "Our DFT code, r²SCAN single point with density of states (20 atoms, 90 k-points, 720-point k-mesh for the density of states): 16 s on 16 vCPUs (Intel Xeon).", "Our DFT code, r²SCAN+SOC single point with density of states (20 atoms, 90 k-points, 720-point k-mesh for the density of states): 61 s on 16 vCPUs (Intel Xeon).", "Our DFT code, r²SCAN+SOC single point with band energies (20 atoms, 90 k-points, bands at 12 k-points): 13 s on 16 vCPUs (AMD EPYC).", "Together these used 82 vCPU-minutes."]}}